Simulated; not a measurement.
{"material": "A free film of wurtzite (P6₃mc) AlN with (0001) faces, 6 layers of cations thick, in a 2×2 cell, at its crystal's own lattice, with 2 × (NH2⁻ added on the polarisation's positive face and H⁺ added on its negative one) in the cell", "series": ["A free film of wurtzite (P6₃mc) AlN with (0001) faces, 6 layers of cations thick, in a 2×2 cell, at its crystal's own lattice. What changes is what cancels the polarisation's bound charge.", "A free film of wurtzite (P6₃mc) AlN with (0001) faces, 6 layers of cations thick, in a 2×2 cell, at its crystal's own lattice, with n × (NH2⁻ added on the polarisation's positive face and H⁺ added on its negative one) in the cell. What changes is the number n.", "A free film of a compound in the phase wurtzite (P6₃mc) with (0001) faces, 6 layers of cations thick, in a 2×2 cell, at its crystal's own lattice, with 2 × (NH2⁻ added on the polarisation's positive face and H⁺ added on its negative one) in the cell. What changes is the compound."], "method": "Plane-wave PAW DFT in VASP 6.6.1, with static nuclei and a 600 eV cutoff, on a neutral periodic film of Al24N26H6 with 14 Å of vacuum and a dipole correction. It was cut from the crystal's r²SCAN+rVV10 structure (indexed on a cell of 3.102, 3.102 and 4.970 Å at 90.0°, 90.0° and 120.0°), with a face of 6.203 × 6.203 Å at 60.0°. Energies are on a 3×3 k-mesh. There is no vibrational energy, substrate or electrode. The learned potential PET-MAD, with an electrostatic term of ours, relaxed 942 arrangements of a face on 1 cut of the crystal, with the inside held, and then 30 whole films. It also relaxed 1 start made from the forms that like films take at another thickness or strain, in a smaller cell or in a like compound. With steps from PET-MAD, r²SCAN+rVV10 relaxed 1 structure. No larger cell was searched, and no other phase unless this film or a like one fell into it. Its cations were cut only as they can be in the face's smallest cell. Every atom was free, with no symmetry. The other functionals' values are single points on that structure and on its crystal's. By our own marks, a film keeps its phase if at most a twentieth of its middle layers' bonds break, as few are new, and as vectors they lie within 0.28 Å of the crystal's on average. A bond that moves by over 1.2 Å counts as broken.", "known_errors": ["We have no measured energy for this sort of ending.", "The crystals' ionisation energies in HSE06, one-shot or self-consistent, against 9 from photoemission on oxides and GaN: 7% off on average (our mark is 10%), and 3 are too large in size; the changes between them are 71% off (mark 50%), and 24 of 27 go the right way. This missed our marks.", "A search with twice the effort, from another seed, found a lower form, by over 0.02 J/m², in 3 of 34 films with an ending or moved ions that keep their phase. The largest gain was 0.09 J/m², or 8% of their mean surface energy.", "The records give the forms so found, but a film with no such start may have missed as much.", "With hydrogen on the faces, the levels depend on which of several nearly tied arrangements is lowest. In 33 of our first 94 watered films with several forms, those within 0.1 eV of each other differed by over 0.5 eV in the vacuum's step, and by up to 1.9 eV, or 30% of an ionisation energy.", "In PBEsol, Quantum ESPRESSO's energies for each area differ from VASP's by 1.1% on average, in 82 of our bare films.", "On average over the 39 of our bare AlN films that had both, one-shot HSE06 differs from self-consistent HSE06 by 0.2% in the energy for each area, +0.12 eV (+1.9%) in the ionisation energy and +0.01 eV (+0.3%) in the gap."], "doubts": ["Some of these results are doubtful; see the notes after them."], "thickness_at_the_crystal's_density_nm": 1.49, "r²SCAN+rVV10_phase": "Of the 48 bonds that its middle has as cut, it has broken 0, and it has made 1 new. As vectors they lie 0.12 Å from the crystal's. The coordination there is 3.9. So it keeps its phase.", "energies": {"about": "The film's energy over that of its crystal and the gases, for the area of its two faces, so it's their mean. The cell takes up 2 NH3, as free molecules at 0 K.", "excess_energy_J_per_m2": {"r²SCAN+rVV10": 1.439, "r²SCAN": 1.319, "PBEsol": 1.265, "LDA": 1.201, "spread_as_percent_of_the_main_value": 17}, "the_compound's_usual_phase": "wurtzite (P6₃mc)", "the_film's_energy_over_that_phase's_crystal_and_the_gases_meV_per_cation": {"r²SCAN+rVV10": 249.5, "r²SCAN": 228.6, "PBEsol": 219.4, "LDA": 208.1}, "energy_of_the_change_from_the_bare_film_eV": {"for": "each pair of charges", "r²SCAN+rVV10": -5.332, "r²SCAN": -5.225, "PBEsol": -4.88, "LDA": -5.221, "methods_agree_on_the_sign": "yes"}}, "r²SCAN+rVV10_stress": {"about": "The film's stress beyond its crystal's, as the mean of its two faces. It's positive where a face would shrink, and x is along the cell's first axis.", "excess_stress_N_per_m": {"xx": -2.89, "yy": -4.56, "xy": -0.03}}, "r²SCAN+rVV10_polarisation": {"the_crystal's_bound_charge_by_formal_charges": "2.84 e on each face of the cell (136 μC/cm²), positive on the top", "opposite_charge_of_the_moved_ions_e": 2, "cations'_mean_shift_against_the_anions_along_x_y_and_the_normal_A": {"in_the_crystal": [0.0, 0.0, 0.588], "in_the_film's_middle": [0.0, 0.0, 0.46]}, "about_that_shift": "The film's is the crystal's, plus the mean change in each middle cation's offset from the centre of the 5 anions that are its nearest in the unstrained crystal.", "that_shift_in_the_middle_along_the_crystal's_as_percent_of_it": 78}, "levels_eV": {"the_top's_vacuum_over_the_bottom's": {"r²SCAN+rVV10": -3.63, "r²SCAN": -3.75, "PBEsol": -3.26, "LDA": -3.18}, "a_triplet's_energy_over_this_state_in_r²SCAN+rVV10": "about 3.7. "}, "r²SCAN+rVV10_structure": {"about": "Coordinations are Hoppe's effective ones, with their weighted bond lengths. An anion's charge is Bader's, with its hydrogens'. A face's anions are those down to 1.2 Å under its outer layer of cations.", "space_group_within_0.05_A": "P1", "its_cut_leaves_two_like_faces": false, "the_crystal": {"coordination": 4.0, "bond_A": 1.888, "bader_charge_e": 2.42, "anions": ["8 N on 4 cations at 1.89 Å, -2.42 e"]}, "layers_of_cations_from_the_top": {"coordination": [3.7, 3.8, 3.8, 3.9, 3.9, 3.8], "bond_A": [1.884, 1.868, 1.867, 1.871, 1.87, 1.859], "bader_charge_e": [2.41, 2.42, 2.42, 2.42, 2.42, 2.42]}, "spacings_between_them_A": [2.384, 2.458, 2.433, 2.438, 2.416], "their_changes_from_the_crystal's_percent": [-4.1, -1.1, -2.1, -1.9, -2.8], "each_face's_anions_and_any_foreign_ones_inside": {"top": ["4 N on 4 cations at 1.90 Å, -2.41 e", "1 NH2 on 1 cation at 1.84 Å, -0.82 e", "1 NH2 on 2 cations at 2.04 Å, -0.85 e"], "bottom": ["2 N on 3 cations at 1.79 Å, -2.35 e", "2 NH on 3 cations at 1.89 Å, -1.63 e"]}, "cell_A": [[6.203, 0.0, 0.0], [3.102, 5.372, 0.0], [0.0, 0.0, 30.2]], "fractional_positions": {"H": "0.7625 0.2379 0.7687; 0.4979 0.2395 0.7686; 0.0067 0.4858 0.7612; 0.8544 0.7900 0.7561; 0.6685 0.6660 0.2313; 0.6683 0.1656 0.2313", "N": "0.6426 0.2140 0.7495; 0.9366 0.6261 0.7386; 0.3409 0.8177 0.6768; 0.3286 0.3400 0.6691; 0.8308 0.3400 0.6690; 0.8201 0.8593 0.6661; 0.1708 0.1583 0.5957; 0.1642 0.6678 0.5881; 0.6676 0.6680 0.5880; 0.6634 0.1724 0.5866; 0.8369 0.3325 0.5089; 0.3304 0.3331 0.5084; 0.3330 0.8334 0.5082; 0.8334 0.8339 0.5081; 0.6676 0.1670 0.4288; 0.6681 0.6656 0.4286; 0.1657 0.6670 0.4269; 0.1658 0.1666 0.4267; 0.3397 0.3301 0.3477; 0.3399 0.8298 0.3477; 0.8277 0.8363 0.3469; 0.8278 0.3360 0.3468; 0.1682 0.1658 0.2706; 0.1680 0.6659 0.2706; 0.6668 0.6665 0.2652; 0.6668 0.1665 0.2652", "Al": "0.1411 0.6648 0.6894; 0.6935 0.6647 0.6894; 0.6577 0.1842 0.6887; 0.1701 0.1591 0.6684; 0.3427 0.8143 0.6061; 0.3375 0.3387 0.6049; 0.8234 0.3387 0.6047; 0.8287 0.8422 0.6044; 0.1688 0.1635 0.5241; 0.1658 0.6671 0.5238; 0.6668 0.6677 0.5237; 0.6655 0.1680 0.5231; 0.8368 0.3320 0.4438; 0.8355 0.8323 0.4437; 0.3303 0.3342 0.4424; 0.3315 0.8342 0.4424; 0.6663 0.1672 0.3646; 0.6665 0.6665 0.3646; 0.1683 0.6658 0.3601; 0.1683 0.1656 0.3600; 0.8423 0.8288 0.2827; 0.8425 0.3287 0.2826; 0.3252 0.3373 0.2820; 0.3252 0.8372 0.2820"}}, "notes_on_the_results": {"doubts": ["The gap of the film is only 0.06 eV in r²SCAN+rVV10, so electrons may have moved between its faces or into empty states. Its k-mesh is then too coarse, so its energies and the vacuum's step are unsure, and no band edge is given.", "By formal charges, the crystal's polarisation and any moved ions leave over 11 μC/cm² on each face. So its energy and stress include those of the field and the changed polarisation throughout it, and aren't its faces' own.", "The bare film that its change counts from is only metastable, 0.69 J/m² over one that has left the phase, in r²SCAN+rVV10."]}, "run_times": ["a crystal's r²SCAN+rVV10 relaxation in VASP, with steps from PET-MAD, 4 runs (2 to 4 atoms): 84 to 162 s each on 8 vCPUs (AMD EPYC).", "a search of the faces with the learned potential PET-MAD, 5 runs (12 to 56 atoms): 251 to 740 s each on 16 vCPUs (AMD EPYC, Intel Xeon).", "a film's r²SCAN+rVV10 relaxation in VASP, with steps from PET-MAD (56 atoms): 1,487 s on 32 vCPUs (AMD EPYC).", "relaxations with the learned potential PET-MAD, 2 runs (56 atoms): 38 to 56 s each on 8 vCPUs (AMD EPYC).", "a film's single points in VASP, in r²SCAN+rVV10, r²SCAN, PBEsol and the LDA, with Bader's charges by critic2 (56 atoms): 1,659 s on 32 vCPUs (AMD EPYC).", "a film's r²SCAN+rVV10 single point in VASP, as a triplet (56 atoms): 793 s on 32 vCPUs (AMD EPYC).", "a crystal's single points in VASP, in r²SCAN+rVV10, r²SCAN, PBEsol and the LDA, with Bader's charges by critic2, 3 runs (4 to 16 atoms): 78 to 229 s each on 8 vCPUs (AMD EPYC).", "a film's r²SCAN+rVV10 relaxation in VASP, with steps from PET-MAD, 2 runs (12 atoms): 295 to 1,958 s each on 8 vCPUs (AMD EPYC).", "a film's single points in VASP, in r²SCAN+rVV10, r²SCAN, PBEsol and the LDA, with Bader's charges by critic2 (12 atoms): 979 s on 8 vCPUs (AMD EPYC).", "a film's r²SCAN+rVV10 single point in VASP, as a triplet (12 atoms): 852 s on 8 vCPUs (AMD EPYC).", "a crystal's r²SCAN+rVV10 relaxation in VASP, with steps from PET-MAD (8 atoms): 309 s on 16 vCPUs (AMD EPYC).", "a molecule's r²SCAN+rVV10 relaxation in VASP, and its single points in the other functionals (4 atoms): 344 s on 16 vCPUs (Intel Xeon).", "a crystal's one-shot HSE06 single point in VASP, after one in r²SCAN+rVV10, 2 runs (4 to 16 atoms): 73 to 93 s each on 8 vCPUs (AMD EPYC)."]}